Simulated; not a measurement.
{"formula": "Zr5TiZn4", "space_group": "P4/mmm", "property": "electric field gradients and quadrupole couplings", "method": {"name": "r²SCAN", "program": "dft", "known_error": "In our tests on 74 crystals, none a known magnet or with a U, 83 quadrupole couplings lay typically 10% from the measured ones, but small ones can be far off, and in four salts with nearly degenerate d orbitals Fe's Mössbauer splittings were mostly 1.6 to 3 times too large."}, "notes": ["The gradients are for atoms at rest. Vzz is the tensor's principal value of largest size. A coupling is the size of eQVzz/h, for the isotope's tabulated quadrupole moment Q (Stone, IAEA, INDC(NDS)-0833, 2021). A site's number counts its element's sites in the structure's order.", "The gradients are those of the magnetic state, whose order, uneven filling of the orbitals or slight distortion can give a site a gradient or an asymmetry that the structure's symmetry forbids. Where it makes a site's atoms differ, the largest is given. An NQR line leaves out the hyperfine field of that order, which would split it."], "caution": "Some of these results are doubtful; see the notes after them.", "values": {"sites": {"Zr1": {"Vzz_1e21_V_per_m2": -0.35, "asymmetry": 0.0, "isotope": "91Zr", "quadrupole_coupling_size_MHz": 1.48, "highest_NQR_line_MHz": 0.443}, "Zr2": {"Vzz_1e21_V_per_m2": 0.05, "asymmetry": 0.0, "isotope": "91Zr", "quadrupole_coupling_size_MHz": 0.193, "highest_NQR_line_MHz": 0.058}, "Zr3": {"Vzz_1e21_V_per_m2": -0.76, "asymmetry": 0.0, "isotope": "91Zr", "quadrupole_coupling_size_MHz": 3.23, "highest_NQR_line_MHz": 0.968}, "Ti": {"Vzz_1e21_V_per_m2": 3.15, "asymmetry": 0.0, "isotope": "49Ti", "quadrupole_coupling_size_MHz": 18.8, "highest_NQR_line_MHz": 4.04}, "Zn1": {"Vzz_1e21_V_per_m2": -0.36, "asymmetry": 0.0, "Vzz_axis": "along c", "isotope": "67Zn", "quadrupole_coupling_size_MHz": 1.07, "highest_NQR_line_MHz": 0.321}, "Zn2": {"Vzz_1e21_V_per_m2": -0.91, "asymmetry": 0.0, "Vzz_axis": "along c", "isotope": "67Zn", "quadrupole_coupling_size_MHz": 2.7, "highest_NQR_line_MHz": 0.809}}}, "structure": {"cell": {"a": 3.341, "c": 16.922}, "sites": [["Zr", "1a", 0, 0, 0], ["Zr", "2g", 0, 0, 0.1957], ["Zr", "2g", 0, 0, 0.3936], ["Ti", "1d", 0.5, 0.5, 0.5], ["Zn", "2h", 0.5, 0.5, 0.0976], ["Zn", "2h", 0.5, 0.5, 0.2948]], "relaxed_in": "r²SCAN", "starting_structure": "a calculated one from the Alexandria database"}, "ground_state": {"method": "r²SCAN", "program": "dft", "energy_above_hull_meV_per_atom": 12, "magnetic_order": "antiferromagnetic"}, "notes_on_the_results": {"notes": ["At Zr1, Zr2, Zr3 and Ti, a coarser mesh of k-points may change the gradient by up to a quarter, or by 0.04 × 10²¹ V/m² where it is small.", "The remaining notes are on the crystal's structure and ground state.", "Only some starts reach its moments, and DFT often gives such a metal moments that the real one lacks, so this one's may not be real."]}, "run_times": {"this_property": ["r²SCAN single point with electric field gradients, 2 runs (20 atoms, spin-polarised): 34 s (256 k-points) and 41 s (484 k-points) on 16 vCPUs (AMD EPYC)."]}}